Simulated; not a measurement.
{"property": "adsorption energy", "adsorbate": "AsEt3", "adsorbate_name": "triethylarsine", "adsorbate_formula": "C6H15As", "surface": "bare Cu(111)", "series": ["Adsorption of compounds of As on bare Cu(111), changing the ligands", "Adsorption of the compounds MEt3 on bare Cu(111), changing the central atom M", "Adsorption of AsEt3 on the metals, nitrides and oxides that meet in selective deposition, changing the surface"], "definition": "The energy of the slab with one adsorbate, less those of the relaxed clean slab and the free adsorbate, so that a negative one means binding. It has no zero-point, thermal or spin–orbit term.", "method": "Plane-wave PAW DFT, with a dipole correction and Gaussian smearing of 0.2 eV, extrapolated to none. r²SCAN+rVV10 relaxed the slabs at a cutoff of 570 eV with a shifted 2×2 mesh, and their energies are single points with a shifted 3×3 mesh. rev-vdW-DF2 and vdW-DF2 each relaxed the lowest structure and its references again, with no search of its own (so a looser form may be lower in it) and with the slab scaled to its own lattice, at 510 eV (570 for vdW-DF2). The free adsorbate is in a box, at Γ with 0.01 eV of smearing, relaxed from a conformer that the learned potential OrbMol chose. The DFT code's cutoffs are the middle of a smooth edge, and its single points have its search for lower electronic states. The slab's runs have no spin.", "slab": "The slab was cut from the bulk crystal, with 4 atomic layers. The lowest 2 are held at the bulk's places. Its pattern was then repeated in a wider cell. Its cell has 108 Cu, and one adsorbate on one side, which is 0.67 per nm².", "search": "The learned potential PET-MAD with D3 and another learned potential proposed poses from 240 starts and 48 further moves. DFT took a few steps in 8 trials, and went on to relax 4. The search was for the whole molecule, and didn't look for its reactions, whose products may lie much lower. Starts were put in contact, so a barrier may lie between the gas and a structure here.", "known_errors": "Against 16 measured energies of NH₃ and small organic molecules on Cu, Ag, Au and Pt, r²SCAN+rVV10 failed our check. It missed them by 0.22 eV on average (31% of their mean), always binding too strongly, and changes between like cases by 0.22 eV (42%). The other methods' errors in the energies were 11% in rev-vdW-DF2, 34% in vdW-DF2 and 55% in RPBE (4 cases). None of those adsorbates had As. Against the RPA on its own structures, on Cu, Ru, Mo and TiN, r²SCAN+rVV10 bound molecules more strongly by 0.42 eV on average (44%, in 38 cases), and atoms and radicals by 0.45 eV (12%, in 17). rev-vdW-DF2 did so by 21% and 13%. In 70 random cases, two searches that were at least as thorough as this one differed by over 0.05 eV in five (by up to 1.2 eV, or about 50%), and in a sixth only one of them found a minimum with the molecule whole. So a lower structure is missed in a few per cent or more. In 25 cases, 1.3 to 2 times the area moved the energy by 0.02 eV on average (1%), and 0.19 at most. On ten metallic faces two more held layers moved CO's and O's energies by 0.06 eV on average (2%), and by 0.13 at most.", "adsorption_energy_eV": {"r²SCAN+rVV10": -1.79, "rev-vdW-DF2": -1.46, "vdW-DF2": -0.95}, "agreement": "The 3 functionals agree on the sign. They span 0.84 eV, or 47% of r²SCAN+rVV10's value.", "log10_of_the_desorption_rate_per_s": {"about": "Only an estimate, which takes the binding energy for the barrier. Its prefactor of 1e16 per second is assumed, and could be off by two or three powers of ten. Each 0.1 eV of error in the energy is about another, and r²SCAN+rVV10 mostly binds too strongly, so the true rate is probably higher, and may lie outside the range. A reaction may come first.", "150 °C": {"r²SCAN+rVV10": -5, "range_over_the_functionals": [-5, 5]}, "300 °C": {"r²SCAN+rVV10": 0, "range_over_the_functionals": [0, 8]}}, "in_r²SCAN+rVV10": {"geometry": {"about": "A bond here is a distance within 0.4 Å of the sum of two covalent radii, or 0.3 Å with H.", "binding": "Its As is bonded to 1 Cu of the surface.", "bonds_to_the_surface": {"adsorbate As (which had bonds to 3 C) to surface Cu": {"ang": [2.36], "bond_index_ICOBI": [0.31]}}, "height_of_its_lowest_As_over_the_outermost_Cu_ang": 2.5, "its_most_changed_bonds_free_and_adsorbed_ang": {"As–C": [[1.986, 1.971], [1.979, 1.97], [1.979, 1.971]]}, "angles_free_and_adsorbed_deg": {"at its bonded As": [[96.7, 98.8, 98.8], [100.1, 100.1, 100.1]]}, "largest_move_in_the_slab_but_for_H_ang": {"Cu": 0.14}, "shortest_distance_to_its_periodic_images_ang": 6.85}, "parts_of_the_energy_eV": {"straining_the_slab": 0.05, "straining_the_adsorbate": 0.1, "joining_the_two_in_those_shapes": -1.94}, "rVV10's_term_within_the_whole_eV": -0.65, "bader_charges_e": {"net_on_the_adsorbate's_atoms": 0.21, "at_its_closest_bonds_before_and_after": {"adsorbate As (which had bonds to 3 C)": [0.81, 0.86], "surface Cu": [-0.03, 0.0]}}, "dipole_of_the_free_adsorbate_debye": 1.11, "work_function_clean_and_covered_eV": [4.94, 3.88], "d_band_centre_of_the_clean_site_from_the_fermi_level_eV": {"Cu": -2.6}, "other_relaxed_structures": [{"binding": "Its As is bonded to 1 Cu of the surface.", "closest_bonds": ["adsorbate As (which had bonds to 3 C) to surface Cu, 2.36 Å"], "energy_from_the_same_zero_eV": -1.76}], "structure": {"about": "In Å, from the slab's nearest atom, with z along the outward normal.", "cell_ang": [[13.081, 0.0, 0.0], [-6.541, 11.329, 0.0], [0.0, 0.0, 30.0]], "adsorbate": ["As 0.00 0.00 2.36", "C 0.17 2.79 3.24", "C 0.93 1.48 3.28", "H 0.75 3.59 3.70", "H -0.03 3.10 2.20", "H -0.79 2.73 3.75", "H 1.08 1.14 4.31", "H 1.91 1.57 2.80", "C -2.50 -1.25 3.24", "C -1.74 0.07 3.28", "H -1.96 -2.05 3.75", "H -3.48 -1.14 3.70", "H -2.67 -1.58 2.20", "H -2.31 0.87 2.80", "H -1.52 0.37 4.31", "C 2.33 -1.55 3.22", "C 0.82 -1.54 3.28", "H 2.70 -1.55 2.19", "H 2.77 -0.68 3.72", "H 2.73 -2.45 3.70", "H 0.45 -1.49 4.31", "H 0.40 -2.44 2.81"], "nearest_atoms_of_the_slab": ["Cu 0.00 0.00 0.00", "Cu 2.20 -1.27 -0.15", "Cu 0.00 2.54 -0.15", "Cu -2.20 -1.27 -0.15", "Cu -2.20 1.27 -0.15", "Cu 2.20 1.27 -0.15", "Cu 0.00 -2.54 -0.15", "Cu 4.37 -2.52 -0.14", "Cu 0.00 5.04 -0.14", "Cu -4.37 -2.52 -0.14", "Cu -2.19 3.78 -0.14", "Cu -2.18 -3.79 -0.14", "Cu 4.37 0.00 -0.14", "Cu 2.18 -3.79 -0.14", "Cu 2.19 3.78 -0.14", "Cu -4.37 0.00 -0.14"]}}, "as_the_other_functionals_relaxed_it": {"rev-vdW-DF2": {"lattice_longer_by_percent": 1.3, "bond_from_its_As_to_Cu_ang": 2.4}, "vdW-DF2": {"lattice_longer_by_percent": 5.4, "bond_from_its_As_to_Cu_ang": 2.55}}, "orbital_levels_from_the_vacuum_eV": {"about": "An empty level within 1.2 eV of the vacuum is left out.", "r²SCAN+rVV10": {"free_adsorbate": {"highest_filled": -5.5}}}, "runs_below": "They are those on the slab with its adsorbate, and any that ran out of memory. The references' had like inputs, and are left out with their warnings. The first steps were stopped after six on purpose, which the DFT code can call a failure.", "run_times": ["run in the DFT code that needed more memory, 2 runs: 37 to 215 s each on 8 vCPUs (AMD EPYC).", "relaxations with a learned potential, and not DFT (130 atoms): 37 s on one shared H100.", "search for poses with the learned potential PET-MAD-S 1.6.0 and D3 (130 atoms): 1,944 s on 16 vCPUs (AMD EPYC).", "r²SCAN+rVV10 first steps from several poses in the DFT code, 2 runs (130 atoms): 3,887 to 4,045 s each on 8 vCPUs (AMD EPYC).", "r²SCAN+rVV10 relaxation, 4 runs (130 atoms): 226 to 1,235 s each on 8 vCPUs (AMD EPYC, Intel Xeon).", "r²SCAN+rVV10 single point, 3 runs (130 atoms): 543 to 1,236 s each on 16 vCPUs (AMD EPYC).", "rev-vdW-DF2 relaxation (130 atoms): 1,228 s on 8 vCPUs (Intel Xeon).", "rev-vdW-DF2 single point (130 atoms): 217 s on 16 vCPUs (AMD EPYC).", "vdW-DF2 relaxation (130 atoms): 610 s on 16 vCPUs (AMD EPYC).", "vdW-DF2 single point (130 atoms): 191 s on 32 vCPUs (Intel Xeon)."]}